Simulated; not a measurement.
{"formula": "Na2S", "space_group": "Fm-3m", "property": "relaxed structure and formation energy", "method": {"name": "r²SCAN", "program": "dft", "known_error": "On compounds other than oxides and halides in our tests, it missed measured formation enthalpies by 0.06 eV per atom and volumes by 1.6% on average. Its competing phases and elements may have used any of our builds. Put on one zero, their energies agreed within 0.13 meV per atom in nine of ten, but about one magnetic run in fifty ended in another state."}, "notes": ["A learned potential took the relaxation's first steps, and DFT finished it. No distortion of lower symmetry was looked for, except any that an order of spins or orbitals brings, so the crystal may be unstable against one.", "The hull is built from a list of measured and predicted phases of these elements, in the same method. Most of those were relaxed by a learned potential and then loosely by DFT, which in a few left the potential's cell as it was.", "The formation energy is relative to bcc Na and orthorhombic S₈.", "The gap in r²SCAN is typically 20 to 30% too narrow, by our tests."], "caution": "Some of these results are doubtful; see the notes after them.", "structure": {"cell": {"a": 6.509}, "sites": [["Na", "8c", 0.25, 0.25, 0.25], ["S", "4a", 0, 0, 0]], "relaxed_in": "r²SCAN", "before_relaxation": {"source": "a measured one from the Crystallography Open Database", "space_group": "Fm-3m", "cell": {"a": 6.547}, "sites": [["Na", "8c", 0.25, 0.25, 0.25], ["S", "4a", 0, 0, 0]]}}, "values": {"formation_energy_eV_per_atom": -1.274, "energy_above_hull_meV_per_atom": 0, "cohesive_energy_eV_per_atom": 2.98, "band_gap_eV": 3.09, "gap_is_direct": true, "least_direct_gap_eV": 3.09, "density_g_per_cm3": 1.88, "volume_Å3_per_atom": 22.99, "magnetic_order": "none", "dimensions_of_bonding": 3, "is_polar": false, "nearest_neighbours_Å": {"Na–S": 2.82}, "neighbours": {"Na": "4 S at 2.82 Å [NaS₄ tetrahedron]", "S": "8 Na at 2.82 Å [SNa₈ cube]"}, "shortest_distances_of_other_pairs_Å": {"Na–Na": 3.25}, "lowest_mixture_of_other_formulas": [{"formula": "Na2S2", "space_group": "P6_3/mmc", "share_of_atoms": 0.667, "formation_energy_eV_per_atom": -1.007, "structure_is_from": "the Materials Project"}, {"formula": "Na", "share_of_atoms": 0.333}], "energy_above_that_mixture_meV_per_atom": -603}, "measured": ["Measured at an unlisted temperature: a = 6.547 Å (Bonneau et al., Inorganic Chemistry 31, 2127, 1992; COD 4344366). The relaxed volume is 1.7% smaller.", "The measured enthalpy of formation is −1.26 eV per atom, at 298 K, taken here to be of the form with space group Fm-3m (quoted by Geng et al., 2019).", "The measured melting point is 1445 K (quoted by Seko et al., arXiv:1310.1546, 2013).", "The measured activation energy for migration of its Na atoms is 0.61 eV, for the motion of a sodium vacancy, at high temperatures, from the ionic conductivity, on single crystals (Bertheville et al., Journal of Physics and Chemistry of Solids, 1997).", "A measured enthalpy of formation is usually for about 298 K, and from the elements in their standard states. It includes zero-point motion and the heat that the compound and its elements take up from 0 K, which a calculated formation energy leaves out.", "Measured: cohesive energy 208 kcal/mol (298 K).", "Measured: cohesive energy 207.4 kcal/mol (antifluorite).", "Measured: cohesive energy 204.7 kcal/mol (experimental atomization energy per formula unit).", "Measured: density 1.86 g/cm³ (printed as specific gravity).", "Measured: density 1.856 g/cm³ (cubic, 287 K).", "Measured: density 1.856 g/cm³ (293 K).", "Measured: formation enthalpy -386.6 kJ/mol (298 K).", "Measured: formation enthalpy -365 kJ/mol (298 K, thermochemical tables).", "Measured: formation enthalpy -372 kJ/mol (cubic, 298 K).", "Measured: volume 23.39 Å³/atom (diffraction)."], "notes_on_the_results": {"notes": ["Through its 4 S, Na shares edges with 6 Na, and corners with 16 Na (Na–S–Na 109 to 180°).", "Learned potentials relaxed some other structures of this formula and put them higher, and DFT didn't calculate them, so one may still be lower. The nearest are in space groups Pnma and P6_3/mmc, and are estimated to lie about 35 and 100 meV per atom higher.", "The relaxed crystal is itself among the listed phases, one from the Materials Project, and the Materials Project or the COD lists a sample in its space group.", "No moments survive from a start with parallel spins.", "The band gap is direct, at Γ."]}, "run_times": {"relaxation_and_ground_state": ["r²SCAN single point, 2 runs (3 atoms): 3 s (5×5×5 k-mesh, spin-polarised) and 3 s (8×8×8 k-mesh) on 4 vCPUs (AMD EPYC).", "r²SCAN relaxation (3 atoms, 5×5×5 k-mesh, 3 steps): 3 s on 4 vCPUs (AMD EPYC).", "r²SCAN single point with band energies, 2 runs (3 atoms, 5×5×5 k-mesh): 4 s (bands at 47 k-points) and 5 s (bands at 9 k-points) on 4 vCPUs (AMD EPYC).", "Together these used 72 vCPU-seconds."]}}